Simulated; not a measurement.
{"formula": "ZnPtPuO6", "space_group": "P-31c", "property": "magnetic ground state among collinear orders", "method": {"name": "r²SCAN", "program": "dft", "known_error": "On compounds of Ce, Yb and the actinides in our tests, it told rightly whether a magnet has a net moment or is an antiferromagnet in 29 of 41, and gave moments to 30 of 43 that have no magnetic order."}, "notes": ["The moments are spins alone, and a site's is that within a sphere whose radius is about 0.4 of its atom's shortest bond.", "The values with spin–orbit coupling rest on a further run, with no atom moved and the spins started along c. All the others leave it out. A small change in an actinide's spin doesn't show that the coupling matters little.", "A partly filled 5f shell has several states in r²SCAN, and a calculation can end in one that is up to 0.1 eV per atom above the lowest, with another gap and another ranking of the magnetic orders.", "The moments on plutonium are the spins alone, without the orbital moment, which opposes the spin and is usually as large or larger. The real moments on plutonium, and their order, may be quite different, or they may vanish.", "The fillings of the 5f orbitals in these states weren't compared, so some of the difference between them may not be a coupling of the spins.", "r²SCAN puts the filled 5f levels of plutonium too high and the empty ones too low, so the real gap may be much wider than r²SCAN's, as it was by 1.5 to 2 eV in our tests of three dioxides.", "With spin–orbit coupling a gap in r²SCAN is usually too narrow, so it needn't be nearer the real one than the gap without."], "caution": "Some of these results are doubtful; see the notes after them.", "values": {"magnetic_order": "antiferromagnetic", "kind_of_order_is_decided_in_this_method": true, "net_moment_μB_per_formula_unit": 0.0, "site_moments_μB": {"Pt": [0.03, -0.03], "Pu": [2.2, -2.2], "O": [0.08, -0.08]}, "with_spin_orbit": {"sizes_of_spin_moments_μB": {"Pu": 2.02}}, "without_it_on_the_same_k_points": {"sizes_of_spin_moments_μB": {"Pu": 2.2}}, "list_of_orders_from_another_structure_or_filling": [{"order": "the ground state's order (spins opposed in none of the Pu–Pu pairs at 5.19 Å and all at 5.47 Å)", "energy_meV_per_magnetic_atom": -223}, {"order": "spins opposed in none of the Pu–Pu pairs at 5.19 Å and half at 5.47 Å", "energy_meV_per_magnetic_atom": -222}, {"order": "spins opposed in 2/3 of the Pu–Pu pairs at 5.19 Å and 1/3 at 5.47 Å", "energy_meV_per_magnetic_atom": -186}, {"order": "spins opposed in 2/3 of the Pu–Pu pairs at 5.19 Å and half at 5.47 Å", "energy_meV_per_magnetic_atom": -186}, {"order": "parallel spins", "energy_meV_per_magnetic_atom": 0}]}, "structure": {"cell": {"a": 5.208, "c": 9.086}, "sites": [["Zn", "2b", 0, 0, 0], ["Pt", "2c", "1/3", "2/3", 0.25], ["Pu", "2d", "2/3", "1/3", 0.25], ["O", "12i", 0.0107, 0.3442, 0.1284]], "relaxed_in": "r²SCAN", "starting_structure": "a calculated one from the Alexandria database"}, "ground_state": {"method": "r²SCAN", "program": "dft", "energy_above_hull_meV_per_atom": 117}, "notes_on_the_results": {"notes": ["By their coarse meshes of k-points, the list's energies can be several meV off.", "Spins are parallel out to 5.21 Å, and opposed in all of the Pu–Pu pairs at 5.45 Å and in all at 7.54 Å. The spins form alternating (001) layers, 4.5 Å apart.", "This is the lowest state found from nine collinear starts. The list's distances and energies, per Pu, are from rougher runs with fewer k-points, on the structure to which parallel spins first relaxed. The list leaves out further states, from −186 up. In the list, the state at 0 is a metal.", "The runs that ranked the magnetic orders may have filled the f orbitals differently, so the final runs' difference in energy isn't given.", "Parallel spins gain 195 meV per Pu on leaving the crystal's symmetry, under which the electrons share a degenerate level's orbitals equally. That comes from filling some of those orbitals rather than others, together with the distortion, and mostly from the filling if the atoms hardly move.", "Spin–orbit coupling, which the search of orders leaves out, splits an f shell's levels by itself, so the real crystal may gain nothing by distorting.", "The list is from before parallel spins gained 195 meV per Pu, so its differences hold much of that gain, and aren't couplings of the spins.", "A run with spin–orbit coupling can settle in several states, so it was started both afresh and from the saved density of a run without the coupling. The start from the density gives the values with the coupling, since it ended 92 meV per Pu atom below the fresh start, which had a gap of 0.17 eV. A further start, from very small moments on Pu, ended no lower. These starts can't rule out a still lower state. Each run that read the density was on the DFT code, and its time includes a repeat of the run that saved it."]}}